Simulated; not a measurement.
{"formula": "Pd7GaP2", "space_group": "I4/mmm", "property": "electric field gradients and quadrupole couplings", "method": {"name": "r²SCAN", "program": "dft", "known_error": "In our tests on 74 crystals, 83 quadrupole couplings of various elements lay typically 10% from the measured ones, and within 25% four times in five, though small ones can be far off."}, "notes": ["The gradients are for atoms at rest. Vzz is the tensor's principal value of largest size. A coupling is the size of eQVzz/h, for the isotope's tabulated quadrupole moment Q (Stone, IAEA, INDC(NDS)-0833, 2021). A site's number counts its element's sites in the structure's order."], "caution": "Some of these results are doubtful; see the notes after them.", "values": {"sites": {"Pd1": {"Vzz_1e21_V_per_m2": null}, "Pd2": {"Vzz_1e21_V_per_m2": null}, "Pd3": {"Vzz_1e21_V_per_m2": null}, "Ga": {"Vzz_1e21_V_per_m2": -0.78, "asymmetry": 0.0, "Vzz_axis": "along c", "isotope": "69Ga", "quadrupole_coupling_size_MHz": 3.21, "highest_NQR_line_MHz": 1.61}, "P": {"Vzz_1e21_V_per_m2": -0.5, "asymmetry": 0.0}}}, "structure": {"cell": {"a": 3.929, "c": 19.37}, "sites": [["Pd", "2a", 0, 0, 0], ["Pd", "4d", 0, 0.5, 0.25], ["Pd", "8g", 0, 0.5, 0.1023], ["Ga", "2b", 0, 0, 0.5], ["P", "4e", 0, 0, 0.171]], "relaxed_in": "r²SCAN", "starting_structure": "a guess, made by putting other elements into a known structure and scaling its cell"}, "ground_state": {"method": "r²SCAN", "program": "dft", "energy_above_hull_meV_per_atom": 29, "magnetic_order": "none"}, "notes_on_the_results": {"notes": ["In 10²¹ V/m², Vzz comes out as −5.25 (asymmetry 0.00) at Pd1, −0.26 (asymmetry 0.00) at Pd2 and −1.71 (asymmetry 0.32) at Pd3. That isn't given as a value, since it's what is left of large parts that cancel, on which our codes have disagreed.", "By Löwdin's projections, Ga's p orbital along the axis of Vzz holds 0.77 electrons, and the two across it 0.69 each on average. These counts move charge from anions to cations, so they compare only between sites with like neighbours, and to about 0.03 electron. In our tests an imbalance of under 0.2 electron followed the gradient poorly.", "At P, a coarser mesh of k-points may change the gradient by up to a quarter, or by 0.04 × 10²¹ V/m² where it is small."]}, "run_times": {"this_property": ["r²SCAN single point with electric field gradients, 2 runs (10 atoms): 11 s (1,600 k-points) and 16 s (2,700 k-points) on 16 vCPUs (AMD EPYC).", "r²SCAN single point (10 atoms, 675 k-points): 25 s on 4 vCPUs (AMD EPYC).", "Together these used 8.9 vCPU-minutes."]}}